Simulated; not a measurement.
{"material": "Hf on CdS(10-10)", "family": "semiconductors under one contact", "design": {"semiconductor": "CdS", "face": "(10-10)", "contact": "Hf"}, "name": "Hf on CdS(10-10)", "semiconductor": "CdS", "semiconductor_face": "(10-10)", "contact": "Hf", "contact_structure": "hcp", "contact_space_group": "P6_3/mmc", "spin": "none, so any magnetic order is left out", "terminating_element": null, "segregated_element": null, "method": "Periodic cells of alternating semiconductor and contact, each with two interfaces and its own orientation of the contact, which takes the strain. The learned potential PET-MAD chose each cell's endings and arrangement. Our DFT code then relaxed all but the semiconductor's middle in r²SCAN (PAW, 480 eV). A barrier joins r²SCAN's Fermi level to the bulk's HSE06 band edges through the electrostatic potential in that middle, with spin–orbit coupling in the valence edge. It and the interface energy are means of the cell's two interfaces. The interface energy is against the bulk semiconductor and the strained contact, whose strain energy is the learned potential's, at the chemical potentials given, which are in the middle of any range that is left free, and against the pure element for any added atoms. That with no reservoir has each cell at the potentials that favour it least, of those that the two crystals allow. A relaxation has settled once its forces are under 0.12 eV/Å and the next step promises under 0.03 eV, or once they are under 0.35 eV/Å and two steps have gained under 0.03 eV.", "check_against_measurements": {"summary": "The calculated electron barriers were compared with 84 published values, for cleanly laid metals and a few silicides on 16 semiconductors, and their difference between two semiconductors under one contact was 0.42 eV off (root mean square), or 0.38 eV without two partly finished cases. Diamond, SiC, GaN and ZnO were then set aside, as their barriers had been 0.6 to 1.2 eV off in separate checks of changing the contact, and on the other eleven it was 0.30 eV off, against 0.58 eV for predicting none, with barriers that were 0.16 eV too low on average, and nearly 0.4 eV on ZnS, ZnTe and CdTe. The difference between two contacts on one III–V crystal was worse than predicting none, and so was that between two nitrides or other such compounds on Si or Ge. On Ge, counting a later comparison, six of the seven contacts that were calculated under 0.35 eV measure 0.49 to 0.60. The ordered alloys, InAs, GaSb, AlSb, AlP, BP, BAs, BeTe, CdSe, the polar faces of CdS, compound contacts on any of these but Si and Ge, hole barriers, interface energies and the effect of changing the face are unchecked.", "properties": {"electron barrier": {"bar": "missed, with an error in a change of 0.42 eV, against a bar of 0.40 and 1.50 for predicting no change, once two partly finished cases are counted", "least_change_taken_as_resolved": "0.45 eV"}}, "failed": {"a barrier's change between two contacts on one III–V crystal": "an error in a change of 0.22 eV, against a bar of 0.40 and 0.17 for predicting no change", "a barrier's change between two nitrides or other such compounds on Si or Ge": "an error in a change of 0.36 eV, against a bar of 0.40 and 0.26 for predicting no change"}}, "notes": ["every interface is clean and at 0 K; the search lets the outer 3 to 4 Å of each crystal mix, which for a reactive metal can take up most or all of the contact, as that may be only 11 Å thick", "the search is short and can miss the lowest arrangement, and the barriers have no image lowering or band bending", "the k-mesh is shifted to leave out the zone's centre, so states at a band's very edge aren't sampled; a negative barrier means that the Fermi level lies in the band, and its size is rough", "VASP supplied the band edges' small steps from the k-mesh to the true extrema, and the spin–orbit shift"], "caution": "Some of these results are doubtful; see the notes after them.", "electron_barrier_eV": 0.02, "hole_barrier_eV": 2.14, "hse06_band_gap_eV": 2.16, "interface_energy_J_per_m2": -1.05, "interface_energy_with_no_reservoir_J_per_m2": -0.52, "values_are": "means over the cells", "cells_without_a_result": 0, "barrier_standard_error_eV": 0.15, "barrier_standard_error_is": "from the difference between a cell's two interfaces", "chemical_potentials_against_the_elements_eV": {"Cd": -0.81, "S": -0.81, "Hf": 0.0}, "cells": [{"contact_face": "(0001)", "contact_strains_percent": [5.9, 0.4], "area_angstrom2": 113.1, "formula": "Cd48Hf84S57", "electron_barrier_eV": 0.2, "hole_barrier_eV": 1.97, "interface_energy_J_per_m2": -1.22, "rough_electron_barriers_at_the_semiconductors_upper_and_lower_faces_from_the_field_in_its_middle_eV": [0.47, -0.07], "depth_of_the_deepest_atom_whose_bonding_differs_from_the_bulks_angstrom": 4.9, "k_mesh": [4, 2, 1], "largest_force_eV_per_angstrom": 0.089, "relaxation_settled": true, "thickest_mixed_layer_angstrom": 1.4, "contact_atoms": 84, "contact_atoms_over_3.6_angstrom_from_the_semiconductors": 56, "structure_from_the_learned_potential": {"lattice_angstrom": [[0.0, 6.778, 0.0], [-16.681, 0.0, 0.0], [5.734, -0.243, 40.427]], "species": ["Hf", "Hf", "Hf", "Hf", "Hf", "Hf", "Hf", "Hf", "Hf", "Hf", "Hf", "Hf", "S", "S", "Hf", "Hf", "Hf", "Hf", "Hf", "Hf", "Hf", "Hf", "Hf", "Hf", "Hf", "S", "S", "S", "S", "S", "S", "S", "Cd", "Cd", "Cd", "Cd", "Cd", "S", "S", "S", "S", "Cd", "Cd", "Cd", "S", "Cd", "S", "Cd", "S", "Cd", "S", "Cd", "S", "Cd", "S", "Cd", "S", "Cd", "S", "Cd", "S", "Cd", "S", "Cd", "S", "Cd", "S", "Cd", "S", "Cd", "S", "Cd", "S", "Cd", "S", "Cd", "S", "Cd", "S", "Cd", "S", "Cd", "S", "Cd", "S", "Cd", "S", "Cd", "S", "Cd", "S", "Cd", "S", "Cd", "S", "Cd", "S", "Cd", "S", "Cd", "S", "Cd", "S", "Cd", "S", "Cd", "S", "Cd", "Cd", "Cd", "S", "S", "S", "S", "Cd", "Cd", "Hf", "Cd", "Cd", "Cd", "Cd", "S", "S", "S", "S", "S", "S", "S", "S", "Hf", "Hf", "Hf", "Hf", "Hf", "Hf", "Hf", "Hf", "Hf", "Hf", "Hf", "Hf", "Hf", "Hf", "Hf", "Hf", "Hf", "Hf", "Hf", "Hf", "Hf", "Hf", "Hf", "Hf", "Hf", "Hf", "Hf", "Hf", "Hf", "Hf", "Hf", "Hf", "Hf", "Hf", "Hf", "Hf", "Hf", "Hf", "Hf", "Hf", "Hf", "Hf", "Hf", "Hf", "Hf", "Hf", "Hf", "Hf", "Hf", "Hf", "Hf", "Hf", "Hf", "Hf", "Hf", "Hf", "Hf", "Hf", "Hf", "Hf"], "cartesian_positions_angstrom": [[-1.944, 3.604, -15.025], [-1.948, 0.276, -14.963], [-15.64, 5.343, -14.909], [-15.68, 1.962, -14.88], [-4.641, 1.779, -14.885], [-10.106, 1.914, -14.83], [-7.306, 3.606, -14.851], [-4.562, 5.368, -14.848], [-12.914, 3.672, -14.829], [-12.898, 0.239, -14.803], [-10.149, 5.348, -14.806], [-7.417, 0.199, -14.817], [-0.11, 0.161, -13.324], [-0.162, 3.769, -13.312], [-3.802, 3.488, -12.599], [-9.218, 3.654, -12.451], [-11.988, 2.008, -12.43], [-6.438, 5.33, -12.418], [-6.464, 1.872, -12.413], [-12.035, 5.322, -12.332], [-9.254, 0.251, -12.286], [-3.646, 0.171, -12.248], [-14.657, 0.407, -12.172], [-14.684, 3.573, -12.155], [-1.008, 1.916, -11.828], [-8.326, 5.286, -10.74], [-8.322, 2.026, -10.719], [-14.087, 5.383, -10.664], [-11.257, 0.36, -10.623], [-5.524, 0.23, -10.637], [-15.617, 1.986, -10.454], [-2.004, 0.202, -10.328], [-2.277, 4.132, -10.172], [-5.652, 3.582, -10.073], [-10.939, 3.572, -10.019], [-10.44, -0.055, -8.033], [-6.264, -0.05, -8.001], [-14.592, 4.082, -7.826], [-6.222, 4.182, -7.735], [-2.05, 4.228, -7.674], [-10.472, 4.184, -7.688], [-2.111, -0.013, -7.683], [-14.568, 6.459, -7.334], [-8.342, 3.305, -6.605], [-8.353, 0.755, -6.776], [-4.135, 3.354, -6.562], [-4.241, 0.817, -6.674], [-16.587, 3.372, -6.582], [-16.677, 0.823, -6.631], [-12.617, 3.336, -6.554], [-12.442, 0.794, -6.665], [-4.17, 0.003, -4.214], [-4.17, 4.226, -4.214], [-16.681, 0.003, -4.214], [-16.681, 4.226, -4.214], [-12.511, 0.003, -4.214], [-12.511, 4.226, -4.214], [-8.341, 0.003, -4.214], [-8.341, 4.226, -4.214], [-6.256, 3.392, -3.01], [-6.256, 0.837, -3.01], [-2.085, 3.392, -3.01], [-2.085, 0.837, -3.01], [-14.596, 3.392, -3.01], [-14.596, 0.837, -3.01], [-10.426, 3.392, -3.01], [-10.426, 0.837, -3.01], [-2.085, 0.003, -0.602], [-2.085, 4.226, -0.602], [-14.596, 0.003, -0.602], [-14.596, 4.226, -0.602], [-10.426, 0.003, -0.602], [-10.426, 4.226, -0.602], [-6.256, 0.003, -0.602], [-6.256, 4.226, -0.602], [-4.17, 3.392, 0.602], [-4.17, 0.837, 0.602], [-16.681, 3.392, 0.602], [-16.681, 0.837, 0.602], [-12.511, 3.392, 0.602], [-12.511, 0.837, 0.602], [-8.341, 3.392, 0.602], [-8.341, 0.837, 0.602], [-16.681, 0.003, 3.01], [-16.681, 4.226, 3.01], [-12.511, 0.003, 3.01], [-12.511, 4.226, 3.01], [-8.341, 0.003, 3.01], [-8.341, 4.226, 3.01], [-4.17, 0.003, 3.01], [-4.17, 4.226, 3.01], [-2.085, 3.392, 4.214], [-2.085, 0.837, 4.214], [-14.596, 3.392, 4.214], [-14.596, 0.837, 4.214], [-10.426, 3.392, 4.214], [-10.426, 0.837, 4.214], [-6.256, 3.392, 4.214], [-6.256, 0.837, 4.214], [-14.487, 0.058, 6.666], [-14.581, 4.242, 6.618], [-10.493, 0.111, 6.701], [-10.389, 4.308, 6.599], [-6.44, 0.085, 6.638], [-6.407, 4.296, 6.578], [-1.928, 0.017, 6.599], [-2.007, 4.255, 6.522], [-12.449, 3.158, 7.366], [-4.344, 3.624, 7.718], [-16.552, 3.368, 7.891], [-12.511, 0.816, 7.997], [-4.19, 0.659, 7.796], [-8.391, 0.934, 8.034], [0.061, 0.714, 8.007], [-8.412, 3.597, 8.095], [-2.24, 3.758, 9.364], [-4.449, 1.644, 10.025], [-8.442, 4.91, 10.524], [-8.466, 1.624, 10.541], [-16.553, 0.109, 10.52], [-16.371, 3.567, 10.684], [-5.608, 6.689, 11.275], [-10.835, 6.725, 11.314], [-5.563, 3.419, 11.286], [-10.892, 3.321, 11.331], [-13.94, 5.044, 11.35], [-13.982, 1.699, 11.359], [-2.447, 1.658, 11.359], [-2.583, 5.148, 11.457], [-11.922, 5.04, 12.874], [-11.942, 1.637, 12.882], [-6.435, 1.673, 12.978], [-14.762, 6.749, 13.014], [-3.589, 3.384, 12.992], [-3.633, 6.794, 13.003], [-6.448, 5.045, 13.018], [-9.094, 6.719, 13.094], [-9.111, 3.331, 13.101], [-14.723, 3.372, 13.117], [-0.752, 5.093, 13.135], [-0.718, 1.729, 13.145], [-12.773, 6.736, 15.398], [-12.737, 3.357, 15.428], [-10.024, 1.648, 15.454], [-10.014, 5.054, 15.457], [-4.449, 5.08, 15.447], [-4.458, 1.707, 15.446], [-1.687, 6.787, 15.482], [-1.676, 3.391, 15.491], [-7.183, 6.773, 15.497], [-7.198, 3.366, 15.5], [-15.532, 5.075, 15.533], [-15.519, 1.65, 15.536], [-14.678, 6.752, 18.032], [-14.683, 3.37, 18.029], [-0.799, 1.685, 18.034], [-3.586, 6.771, 18.023], [-0.801, 5.079, 18.03], [-3.581, 3.381, 18.024], [-6.351, 1.68, 18.032], [-9.126, 6.755, 18.029], [-6.354, 5.066, 18.032], [-9.136, 3.364, 18.026], [-11.915, 1.664, 18.009], [-11.909, 5.062, 18.009], [-12.765, 6.761, 20.496], [-12.777, 3.378, 20.501], [-15.568, 1.675, 20.508], [-1.67, 6.76, 20.521], [-15.568, 5.058, 20.513], [-1.665, 3.378, 20.528], [-4.438, 1.693, 20.533], [-7.214, 6.775, 20.537], [-4.442, 5.071, 20.53], [-7.221, 3.382, 20.534], [-9.998, 1.686, 20.511], [-9.998, 5.073, 20.514], [-14.702, 6.748, 22.982], [-14.752, 3.351, 22.981], [-0.814, 1.654, 23.012], [-3.578, 6.763, 23.035], [-0.793, 5.083, 23.015], [-3.564, 3.395, 23.046], [-6.336, 1.7, 23.041], [-9.105, 6.788, 23.054], [-6.343, 5.085, 23.046], [-9.115, 3.382, 23.056], [-11.904, 1.677, 23.072], [-11.907, 5.083, 23.082]]}, "structure_relaxed_in_r2scan": {"lattice_angstrom": [[0.0, 6.778, 0.0], [-16.681, 0.0, 0.0], [5.704, -0.245, 40.39]], "species": ["Hf", "Hf", "Hf", "Hf", "Hf", "Hf", "Hf", "Hf", "Hf", "Hf", "Hf", "Hf", "S", "S", "Hf", "Hf", "Hf", "Hf", "Hf", "Hf", "Hf", "Hf", "Hf", "Hf", "Hf", "S", "S", "S", "S", "S", "S", "S", "Cd", "Cd", "Cd", "Cd", "Cd", "S", "S", "S", "S", "Cd", "Cd", "Cd", "S", "Cd", "S", "Cd", "S", "Cd", "S", "Cd", "S", "Cd", "S", "Cd", "S", "Cd", "S", "Cd", "S", "Cd", "S", "Cd", "S", "Cd", "S", "Cd", "S", "Cd", "S", "Cd", "S", "Cd", "S", "Cd", "S", "Cd", "S", "Cd", "S", "Cd", "S", "Cd", "S", "Cd", "S", "Cd", "S", "Cd", "S", "Cd", "S", "Cd", "S", "Cd", "S", "Cd", "S", "Cd", "S", "Cd", "S", "Cd", "S", "Cd", "S", "Cd", "Cd", "Cd", "S", "S", "S", "S", "Cd", "Cd", "Hf", "Cd", "Cd", "Cd", "Cd", "S", "S", "S", "S", "S", "S", "S", "S", "Hf", "Hf", "Hf", "Hf", "Hf", "Hf", "Hf", "Hf", "Hf", "Hf", "Hf", "Hf", "Hf", "Hf", "Hf", "Hf", "Hf", "Hf", "Hf", "Hf", "Hf", "Hf", "Hf", "Hf", "Hf", "Hf", "Hf", "Hf", "Hf", "Hf", "Hf", "Hf", "Hf", "Hf", "Hf", "Hf", "Hf", "Hf", "Hf", "Hf", "Hf", "Hf", "Hf", "Hf", "Hf", "Hf", "Hf", "Hf", "Hf", "Hf", "Hf", "Hf", "Hf", "Hf", "Hf", "Hf", "Hf", "Hf", "Hf", "Hf"], "cartesian_positions_angstrom": [[-1.877, 3.631, -14.969], [-1.888, 0.259, -14.918], [-15.582, 5.35, -14.885], [-15.623, 1.945, -14.9], [-4.592, 1.742, -14.86], [-10.107, 1.873, -14.829], [-7.24, 3.585, -14.841], [-4.586, 5.412, -14.896], [-12.865, 3.69, -14.861], [-12.893, 0.215, -14.792], [-10.142, 5.376, -14.812], [-7.409, 0.191, -14.824], [-0.035, 0.17, -13.29], [-0.051, 3.735, -13.331], [-3.882, 3.562, -12.652], [-9.228, 3.646, -12.48], [-12.014, 2.006, -12.436], [-6.452, 5.322, -12.421], [-6.459, 1.839, -12.414], [-12.023, 5.316, -12.349], [-9.257, 0.236, -12.294], [-3.652, -0.012, -12.205], [-14.633, 0.431, -12.042], [-14.641, 3.549, -12.075], [-1.082, 1.947, -11.928], [-8.32, 5.265, -10.72], [-8.319, 2.031, -10.718], [-13.999, 5.367, -10.593], [-11.237, 0.368, -10.619], [-5.544, 0.247, -10.614], [-15.741, 2.03, -10.435], [-2.078, 0.335, -10.298], [-2.374, 4.231, -10.269], [-5.643, 3.567, -10.083], [-10.931, 3.564, -10.031], [-10.428, -0.047, -8.063], [-6.271, -0.049, -8.021], [-14.616, 4.091, -7.772], [-6.218, 4.188, -7.728], [-2.075, 4.232, -7.741], [-10.484, 4.196, -7.682], [-2.118, -0.003, -7.702], [-14.57, 6.488, -7.381], [-8.342, 3.312, -6.627], [-8.356, 0.758, -6.772], [-4.13, 3.362, -6.568], [-4.252, 0.823, -6.662], [-16.651, 3.376, -6.598], [-16.683, 0.827, -6.624], [-12.612, 3.334, -6.557], [-12.44, 0.794, -6.669], [-4.17, 0.003, -4.214], [-4.17, 4.226, -4.214], [-16.681, 0.003, -4.214], [-16.681, 4.226, -4.214], [-12.511, 0.003, -4.214], [-12.511, 4.226, -4.214], [-8.341, 0.003, -4.214], [-8.341, 4.226, -4.214], [-6.256, 3.392, -3.01], [-6.256, 0.837, -3.01], [-2.085, 3.392, -3.01], [-2.085, 0.837, -3.01], [-14.596, 3.392, -3.01], [-14.596, 0.837, -3.01], [-10.426, 3.392, -3.01], [-10.426, 0.837, -3.01], [-2.085, 0.003, -0.602], [-2.085, 4.226, -0.602], [-14.596, 0.003, -0.602], [-14.596, 4.226, -0.602], [-10.426, 0.003, -0.602], [-10.426, 4.226, -0.602], [-6.256, 0.003, -0.602], [-6.256, 4.226, -0.602], [-4.17, 3.392, 0.602], [-4.17, 0.837, 0.602], [-16.681, 3.392, 0.602], [-16.681, 0.837, 0.602], [-12.511, 3.392, 0.602], [-12.511, 0.837, 0.602], [-8.341, 3.392, 0.602], [-8.341, 0.837, 0.602], [-16.681, 0.003, 3.01], [-16.681, 4.226, 3.01], [-12.511, 0.003, 3.01], [-12.511, 4.226, 3.01], [-8.341, 0.003, 3.01], [-8.341, 4.226, 3.01], [-4.17, 0.003, 3.01], [-4.17, 4.226, 3.01], [-2.085, 3.392, 4.214], [-2.085, 0.837, 4.214], [-14.596, 3.392, 4.214], [-14.596, 0.837, 4.214], [-10.426, 3.392, 4.214], [-10.426, 0.837, 4.214], [-6.256, 3.392, 4.214], [-6.256, 0.837, 4.214], [-14.477, 0.055, 6.676], [-14.541, 4.246, 6.607], [-10.482, 0.09, 6.718], [-10.386, 4.296, 6.588], [-6.431, 0.06, 6.651], [-6.372, 4.283, 6.551], [-1.959, 0.052, 6.627], [-1.985, 4.291, 6.505], [-12.423, 3.146, 7.402], [-4.312, 3.609, 7.714], [-16.529, 3.391, 7.871], [-12.506, 0.797, 8.01], [-4.202, 0.661, 7.826], [-8.387, 0.915, 8.009], [0.074, 0.728, 7.993], [-8.377, 3.592, 8.095], [-2.186, 3.803, 9.348], [-4.431, 1.671, 10.059], [-8.35, 4.88, 10.516], [-8.483, 1.637, 10.538], [-16.443, 0.141, 10.513], [-16.298, 3.579, 10.675], [-5.593, 6.721, 11.316], [-10.856, 6.738, 11.342], [-5.549, 3.42, 11.336], [-10.896, 3.346, 11.36], [-13.944, 5.05, 11.358], [-13.954, 1.703, 11.377], [-2.465, 1.681, 11.396], [-2.555, 5.16, 11.483], [-11.937, 5.054, 12.936], [-11.946, 1.651, 12.931], [-6.446, 1.689, 13.042], [-14.748, 6.759, 13.078], [-3.592, 3.405, 13.038], [-3.633, 6.808, 13.049], [-6.451, 5.072, 13.06], [-9.113, 6.72, 13.115], [-9.13, 3.362, 13.132], [-14.723, 3.373, 13.168], [-0.754, 5.089, 13.183], [-0.718, 1.733, 13.171], [-12.769, 6.746, 15.453], [-12.733, 3.359, 15.473], [-10.004, 1.654, 15.48], [-10.013, 5.067, 15.496], [-4.463, 5.073, 15.479], [-4.474, 1.717, 15.49], [-1.688, 6.793, 15.518], [-1.676, 3.376, 15.54], [-7.191, 6.772, 15.512], [-7.198, 3.382, 15.514], [-15.536, 5.09, 15.561], [-15.534, 1.644, 15.562], [-14.688, 6.76, 18.072], [-14.686, 3.366, 18.042], [-0.81, 1.688, 18.059], [-3.604, 6.777, 18.039], [-0.818, 5.074, 18.051], [-3.598, 3.383, 18.032], [-6.367, 1.69, 18.058], [-9.144, 6.764, 18.074], [-6.367, 5.072, 18.058], [-9.146, 3.37, 18.063], [-11.918, 1.677, 18.039], [-11.927, 5.062, 18.042], [-12.771, 6.754, 20.494], [-12.81, 3.389, 20.516], [-15.574, 1.7, 20.513], [-1.664, 6.757, 20.517], [-15.583, 5.036, 20.5], [-1.689, 3.37, 20.546], [-4.458, 1.704, 20.531], [-7.217, 6.77, 20.526], [-4.447, 5.052, 20.526], [-7.243, 3.379, 20.53], [-10.009, 1.695, 20.511], [-10.02, 5.064, 20.508], [-14.711, 6.748, 22.963], [-14.778, 3.361, 23.005], [-0.81, 1.639, 23.001], [-3.585, 6.761, 22.991], [-0.813, 5.077, 22.992], [-3.593, 3.379, 23.038], [-6.354, 1.678, 23.023], [-9.097, 6.761, 23.044], [-6.341, 5.09, 23.011], [-9.127, 3.406, 23.054], [-11.954, 1.667, 23.03], [-11.928, 5.095, 23.063]]}}, {"contact_face": "(10-10)", "contact_strains_percent": [5.5, -5.1], "area_angstrom2": 113.1, "formula": "Cd50Hf64S59", "electron_barrier_eV": -0.11, "hole_barrier_eV": 2.27, "interface_energy_J_per_m2": -1.16, "rough_electron_barriers_at_the_semiconductors_upper_and_lower_faces_from_the_field_in_its_middle_eV": [-0.01, -0.2], "depth_of_the_deepest_atom_whose_bonding_differs_from_the_bulks_angstrom": 4.1, "k_mesh": [4, 2, 1], "largest_force_eV_per_angstrom": 0.114, "relaxation_settled": true, "thickest_mixed_layer_angstrom": 2.9, "contact_atoms": 64, "contact_atoms_over_3.6_angstrom_from_the_semiconductors": 30, "structure_from_the_learned_potential": {"lattice_angstrom": [[8.341, 0.0, 0.0], [0.0, 13.555, 0.0], [1.753, 0.409, 35.943]], "species": ["Hf", "Hf", "Hf", "Hf", "Hf", "Hf", "Hf", "Hf", "Hf", "Hf", "Hf", "Hf", "Hf", "S", "Hf", "S", "Cd", "Cd", "Hf", "Hf", "Hf", "S", "S", "Hf", "S", "Hf", "S", "Cd", "Hf", "Hf", "S", "Cd", "S", "S", "S", "Cd", "Cd", "S", "S", "S", "S", "Cd", "Cd", "Cd", "Cd", "S", "Cd", "S", "Cd", "S", "Cd", "S", "Cd", "S", "Cd", "S", "Cd", "S", "Cd", "S", "Cd", "S", "Cd", "S", "Cd", "S", "Cd", "S", "Cd", "S", "Cd", "S", "Cd", "S", "Cd", "S", "Cd", "S", "Cd", "S", "Cd", "S", "Cd", "S", "Cd", "S", "Cd", "S", "Cd", "S", "Cd", "S", "Cd", "S", "Cd", "S", "Cd", "S", "Cd", "S", "Cd", "S", "Cd", "S", "Cd", "S", "Cd", "S", "Cd", "S", "S", "Cd", "S", "Cd", "S", "Cd", "Cd", "Cd", "Cd", "S", "S", "S", "Cd", "S", "Hf", "S", "Cd", "S", "S", "S", "S", "Hf", "Hf", "Hf", "Hf", "Hf", "Hf", "Hf", "Hf", "Hf", "Hf", "Hf", "Hf", "Hf", "Hf", "Hf", "Hf", "Hf", "Hf", "Hf", "Hf", "Hf", "Hf", "Hf", "Hf", "Hf", "Hf", "Hf", "Hf", "Hf", "Hf", "Hf", "Hf", "Hf", "Hf", "Hf", "Hf", "Hf", "Hf", "Hf", "Hf", "Hf", "Hf"], "cartesian_positions_angstrom": [[3.963, 5.422, -15.249], [7.722, 1.562, -15.315], [0.622, 9.569, -15.324], [3.045, 11.34, -15.266], [6.82, 7.545, -15.123], [1.7, 3.499, -15.215], [5.274, 13.377, -14.605], [2.324, 0.699, -13.996], [6.177, 10.253, -13.812], [3.601, 8.424, -13.852], [4.514, 2.692, -13.778], [6.95, 4.518, -13.842], [1.101, 6.365, -13.756], [5.315, 6.507, -13.562], [0.172, 12.188, -13.661], [6.278, 12.448, -12.434], [7.282, 1.616, -12.538], [2.961, 11.466, -12.464], [0.61, 9.273, -12.46], [1.446, 3.293, -12.347], [3.741, 5.46, -12.086], [2.322, 7.497, -11.804], [4.93, 9.268, -11.736], [6.691, 7.387, -11.732], [8.153, 5.219, -11.618], [4.408, 0.577, -11.435], [3.822, 3.111, -11.188], [1.24, 0.416, -11.089], [6.231, 3.802, -10.62], [6.444, 10.775, -10.576], [4.169, 12.03, -10.161], [1.185, 11.289, -10.162], [5.175, 6.127, -10.108], [8.002, 8.763, -10.108], [6.355, 1.309, -10.012], [1.237, 2.74, -9.495], [2.053, 0.052, -8.221], [6.388, 4.015, -7.963], [6.365, 11.03, -7.988], [2.159, 4.22, -7.648], [2.026, 11.006, -7.767], [6.251, 13.593, -7.698], [6.148, 6.518, -7.628], [2.06, 6.669, -7.31], [4.205, 10.357, -6.695], [4.19, 7.73, -6.614], [4.288, 3.271, -6.59], [4.074, 0.754, -6.681], [-0.006, 10.189, -6.586], [-0.134, 7.605, -6.644], [0.035, 3.273, -6.504], [0.06, 0.761, -6.628], [0.0, 0.003, -4.214], [0.0, 11.004, -4.214], [0.0, 6.781, -4.214], [0.0, 4.226, -4.214], [4.17, 0.003, -4.214], [4.17, 11.004, -4.214], [4.17, 6.781, -4.214], [4.17, 4.226, -4.214], [6.256, 10.169, -3.01], [6.256, 7.615, -3.01], [6.256, 3.392, -3.01], [6.256, 0.837, -3.01], [2.085, 10.169, -3.01], [2.085, 7.615, -3.01], [2.085, 3.392, -3.01], [2.085, 0.837, -3.01], [2.085, 0.003, -0.602], [2.085, 11.004, -0.602], [2.085, 6.781, -0.602], [2.085, 4.226, -0.602], [6.256, 0.003, -0.602], [6.256, 11.004, -0.602], [6.256, 6.781, -0.602], [6.256, 4.226, -0.602], [0.0, 10.169, 0.602], [0.0, 7.615, 0.602], [0.0, 3.392, 0.602], [0.0, 0.837, 0.602], [4.17, 10.169, 0.602], [4.17, 7.615, 0.602], [4.17, 3.392, 0.602], [4.17, 0.837, 0.602], [4.17, 0.003, 3.01], [4.17, 11.004, 3.01], [4.17, 6.781, 3.01], [4.17, 4.226, 3.01], [0.0, 0.003, 3.01], [0.0, 11.004, 3.01], [0.0, 6.781, 3.01], [0.0, 4.226, 3.01], [2.085, 10.169, 4.214], [2.085, 7.615, 4.214], [2.085, 3.392, 4.214], [2.085, 0.837, 4.214], [6.256, 10.169, 4.214], [6.256, 7.615, 4.214], [6.256, 3.392, 4.214], [6.256, 0.837, 4.214], [5.914, -0.112, 6.525], [6.149, 10.933, 6.619], [6.291, 6.793, 6.574], [6.327, 4.204, 6.757], [2.094, -0.162, 6.514], [2.166, 10.888, 6.681], [2.257, 6.834, 6.622], [2.092, 4.259, 6.675], [4.165, 3.306, 7.718], [8.197, 0.677, 7.348], [0.09, 7.766, 7.556], [4.185, 10.173, 8.104], [3.974, 0.824, 7.913], [-0.019, 10.318, 7.904], [4.308, 7.582, 7.976], [0.106, 3.142, 7.775], [7.895, 12.744, 9.297], [5.423, 6.564, 9.99], [0.07, 7.51, 9.991], [4.729, 11.704, 10.204], [2.065, 9.567, 10.389], [1.008, 2.343, 10.215], [3.659, 0.628, 10.476], [4.374, 3.536, 10.588], [7.009, 3.571, 10.764], [6.478, 1.076, 10.64], [7.982, 10.614, 10.965], [5.402, 8.858, 11.778], [0.409, 4.977, 11.841], [1.754, 12.692, 11.742], [2.935, 6.754, 11.882], [3.485, 10.714, 12.188], [2.294, 3.099, 12.263], [5.983, 12.604, 12.246], [7.072, 6.867, 12.516], [0.049, 1.061, 12.328], [1.261, 8.609, 12.538], [4.707, 5.071, 12.576], [5.262, 2.011, 12.774], [3.105, 0.207, 13.613], [6.716, 9.778, 13.69], [0.482, 11.823, 13.729], [4.131, 7.959, 13.78], [7.424, 3.818, 13.727], [1.743, 5.706, 13.862], [6.897, 0.339, 14.95], [4.81, 11.652, 15.065], [3.772, 3.698, 15.026], [1.171, 2.055, 15.118], [2.275, 9.891, 15.157], [0.037, 7.786, 15.298], [5.857, 5.987, 15.315], [2.921, 6.892, 16.415], [5.387, 8.856, 16.422], [7.736, 10.841, 16.447], [4.124, 0.997, 16.41], [1.76, 12.735, 16.326], [6.492, 3.017, 16.487], [0.477, 4.929, 16.459], [1.189, 8.878, 18.052], [3.581, 10.793, 17.964], [5.911, 12.695, 17.992], [2.334, 2.962, 17.967], [-0.054, 1.105, 17.972], [4.668, 4.906, 18.022], [7.106, 6.889, 18.178], [4.086, 7.868, 19.23], [6.595, 9.777, 19.305], [0.401, 11.958, 19.336], [5.358, 1.978, 19.241], [2.948, 0.056, 19.219], [7.654, 3.95, 19.265], [1.73, 5.898, 19.223]]}, "structure_relaxed_in_r2scan": {"lattice_angstrom": [[8.341, 0.0, 0.0], [0.0, 13.555, 0.0], [1.686, 0.48, 35.962]], "species": ["Hf", "Hf", "Hf", "Hf", "Hf", "Hf", "Hf", "Hf", "Hf", "Hf", "Hf", "Hf", "Hf", "S", "Hf", "S", "Cd", "Cd", "Hf", "Hf", "Hf", "S", "S", "Hf", "S", "Hf", "S", "Cd", "Hf", "Hf", "S", "Cd", "S", "S", "S", "Cd", "Cd", "S", "S", "S", "S", "Cd", "Cd", "Cd", "Cd", "S", "Cd", "S", "Cd", "S", "Cd", "S", "Cd", "S", "Cd", "S", "Cd", "S", "Cd", "S", "Cd", "S", "Cd", "S", "Cd", "S", "Cd", "S", "Cd", "S", "Cd", "S", "Cd", "S", "Cd", "S", "Cd", "S", "Cd", "S", "Cd", "S", "Cd", "S", "Cd", "S", "Cd", "S", "Cd", "S", "Cd", "S", "Cd", "S", "Cd", "S", "Cd", "S", "Cd", "S", "Cd", "S", "Cd", "S", "Cd", "S", "Cd", "S", "Cd", "S", "S", "Cd", "S", "Cd", "S", "Cd", "Cd", "Cd", "Cd", "S", "S", "S", "Cd", "S", "Hf", "S", "Cd", "S", "S", "S", "S", "Hf", "Hf", "Hf", "Hf", "Hf", "Hf", "Hf", "Hf", "Hf", "Hf", "Hf", "Hf", "Hf", "Hf", "Hf", "Hf", "Hf", "Hf", "Hf", "Hf", "Hf", "Hf", "Hf", "Hf", "Hf", "Hf", "Hf", "Hf", "Hf", "Hf", "Hf", "Hf", "Hf", "Hf", "Hf", "Hf", "Hf", "Hf", "Hf", "Hf", "Hf", "Hf"], "cartesian_positions_angstrom": [[4.051, 5.471, -15.292], [7.811, 1.608, -15.374], [0.696, 9.558, -15.304], [3.137, 11.372, -15.335], [6.806, 7.547, -15.157], [1.799, 3.51, -15.271], [5.397, 13.376, -14.606], [2.371, 0.71, -14.109], [6.236, 10.246, -13.811], [3.616, 8.452, -13.806], [4.492, 2.715, -13.81], [6.922, 4.515, -13.89], [1.082, 6.329, -13.754], [5.343, 6.521, -13.542], [0.081, 12.319, -13.922], [6.34, 12.431, -12.4], [7.194, 1.664, -12.62], [2.865, 11.53, -12.535], [0.66, 9.299, -12.391], [1.382, 3.28, -12.433], [3.733, 5.448, -12.128], [2.312, 7.478, -11.808], [4.949, 9.241, -11.758], [6.72, 7.353, -11.722], [8.135, 5.2, -11.66], [4.412, 0.537, -11.477], [3.769, 3.082, -11.237], [1.258, 0.428, -11.178], [6.213, 3.755, -10.669], [6.45, 10.737, -10.599], [4.143, 11.971, -10.218], [1.258, 11.273, -10.092], [5.157, 6.085, -10.133], [7.972, 8.706, -10.054], [6.278, 1.286, -9.981], [1.072, 2.782, -9.566], [2.029, 0.103, -8.285], [6.415, 4.053, -7.955], [6.366, 11.061, -7.98], [2.161, 4.229, -7.702], [2.042, 11.049, -7.665], [6.228, 13.631, -7.688], [6.173, 6.566, -7.711], [2.063, 6.679, -7.376], [4.23, 10.332, -6.71], [4.192, 7.716, -6.614], [4.296, 3.3, -6.633], [4.045, 0.783, -6.656], [-0.021, 10.185, -6.605], [-0.113, 7.606, -6.623], [0.062, 3.292, -6.526], [0.056, 0.781, -6.603], [0.0, 0.003, -4.214], [0.0, 11.004, -4.214], [0.0, 6.781, -4.214], [0.0, 4.226, -4.214], [4.17, 0.003, -4.214], [4.17, 11.004, -4.214], [4.17, 6.781, -4.214], [4.17, 4.226, -4.214], [6.256, 10.169, -3.01], [6.256, 7.615, -3.01], [6.256, 3.392, -3.01], [6.256, 0.837, -3.01], [2.085, 10.169, -3.01], [2.085, 7.615, -3.01], [2.085, 3.392, -3.01], [2.085, 0.837, -3.01], [2.085, 0.003, -0.602], [2.085, 11.004, -0.602], [2.085, 6.781, -0.602], [2.085, 4.226, -0.602], [6.256, 0.003, -0.602], [6.256, 11.004, -0.602], [6.256, 6.781, -0.602], [6.256, 4.226, -0.602], [0.0, 10.169, 0.602], [0.0, 7.615, 0.602], [0.0, 3.392, 0.602], [0.0, 0.837, 0.602], [4.17, 10.169, 0.602], [4.17, 7.615, 0.602], [4.17, 3.392, 0.602], [4.17, 0.837, 0.602], [4.17, 0.003, 3.01], [4.17, 11.004, 3.01], [4.17, 6.781, 3.01], [4.17, 4.226, 3.01], [0.0, 0.003, 3.01], [0.0, 11.004, 3.01], [0.0, 6.781, 3.01], [0.0, 4.226, 3.01], [2.085, 10.169, 4.214], [2.085, 7.615, 4.214], [2.085, 3.392, 4.214], [2.085, 0.837, 4.214], [6.256, 10.169, 4.214], [6.256, 7.615, 4.214], [6.256, 3.392, 4.214], [6.256, 0.837, 4.214], [5.946, -0.123, 6.555], [6.139, 10.916, 6.624], [6.289, 6.791, 6.579], [6.304, 4.218, 6.7], [2.085, -0.125, 6.552], [2.187, 10.912, 6.657], [2.27, 6.81, 6.638], [2.105, 4.247, 6.67], [4.184, 3.297, 7.753], [8.198, 0.706, 7.387], [0.095, 7.769, 7.504], [4.16, 10.144, 8.15], [3.993, 0.814, 7.92], [0.012, 10.329, 7.894], [4.319, 7.551, 7.986], [0.074, 3.205, 7.828], [7.97, 12.71, 9.34], [5.516, 6.532, 9.998], [0.042, 7.577, 9.969], [4.745, 11.659, 10.204], [2.091, 9.518, 10.369], [1.03, 2.319, 10.251], [3.665, 0.57, 10.528], [4.417, 3.506, 10.577], [7.054, 3.576, 10.747], [6.509, 1.053, 10.64], [7.926, 10.515, 11.02], [5.385, 8.805, 11.842], [0.387, 4.955, 11.885], [1.741, 12.636, 11.731], [2.953, 6.684, 11.927], [3.518, 10.681, 12.263], [2.34, 3.064, 12.294], [5.983, 12.587, 12.252], [7.14, 6.872, 12.536], [0.079, 1.016, 12.33], [1.332, 8.578, 12.541], [4.761, 5.045, 12.567], [5.292, 1.973, 12.779], [3.028, 0.235, 13.628], [6.609, 9.827, 13.784], [0.54, 11.73, 13.769], [4.156, 7.871, 13.85], [7.402, 3.775, 13.733], [1.704, 5.681, 13.925], [6.97, 0.311, 14.959], [4.77, 11.756, 15.043], [3.806, 3.695, 14.98], [1.166, 2.081, 15.154], [2.368, 9.849, 15.18], [0.001, 7.86, 15.288], [5.933, 5.972, 15.326], [2.886, 6.935, 16.481], [5.323, 8.908, 16.472], [7.715, 10.837, 16.444], [4.078, 1.042, 16.431], [1.711, 12.739, 16.37], [6.49, 3.064, 16.51], [0.48, 5.008, 16.564], [1.184, 8.912, 18.051], [3.563, 10.851, 18.005], [5.91, 12.718, 17.941], [2.357, 3.033, 17.988], [-0.003, 1.164, 17.973], [4.691, 4.959, 18.032], [7.101, 6.96, 18.084], [4.053, 7.913, 19.201], [6.537, 9.813, 19.286], [0.359, 11.98, 19.338], [5.38, 1.995, 19.181], [2.907, 0.129, 19.15], [7.618, 4.021, 19.243], [1.684, 5.961, 19.224]]}}, {"contact_face": "(10-10)", "contact_strains_percent": [3.0, -2.9], "area_angstrom2": 113.1, "formula": "Cd49Hf69S58", "electron_barrier_eV": 0.06, "hole_barrier_eV": 2.1, "interface_energy_J_per_m2": -0.97, "rough_electron_barriers_at_the_semiconductors_upper_and_lower_faces_from_the_field_in_its_middle_eV": [0.24, -0.12], "k_mesh": [4, 2, 1], "largest_force_eV_per_angstrom": 0.098, "relaxation_settled": true, "thickest_mixed_layer_angstrom": 1.8, "contact_atoms": 69, "contact_atoms_over_3.6_angstrom_from_the_semiconductors": 37, "structure_from_the_learned_potential": {"lattice_angstrom": [[4.17, 6.778, 0.0], [-12.511, 6.778, 0.0], [-0.183, -2.495, 36.526]], "species": ["Hf", "Hf", "Hf", "Hf", "Hf", "Hf", "Hf", "S", "S", "Hf", "Hf", "Hf", "Hf", "Hf", "Hf", "Hf", "Hf", "Hf", "Hf", "Hf", "Hf", "S", "S", "S", "Cd", "S", "S", "S", "Cd", "Cd", "Cd", "S", "Cd", "S", "S", "Cd", "Cd", "S", "S", "Cd", "Cd", "S", "Cd", "S", "Cd", "S", "Cd", "S", "Cd", "S", "Cd", "S", "Cd", "S", "Cd", "S", "Cd", "S", "Cd", "S", "Cd", "S", "Cd", "S", "Cd", "S", "Cd", "S", "Cd", "S", "Cd", "S", "Cd", "S", "Cd", "S", "Cd", "S", "Cd", "S", "Cd", "S", "Cd", "S", "Cd", "S", "Cd", "S", "Cd", "S", "Cd", "S", "Cd", "S", "Cd", "S", "Cd", "S", "Cd", "S", "Cd", "S", "Cd", "S", "S", "Cd", "S", "S", "Cd", "Cd", "S", "Cd", "Cd", "Cd", "Cd", "S", "S", "S", "Cd", "Cd", "Hf", "S", "S", "S", "S", "S", "S", "Hf", "Hf", "Hf", "Hf", "Hf", "Hf", "Hf", "Hf", "Hf", "Hf", "Hf", "Hf", "Hf", "Hf", "Hf", "Hf", "Hf", "Hf", "Hf", "Hf", "Hf", "Hf", "Hf", "Hf", "Hf", "Hf", "Hf", "Hf", "Hf", "Hf", "Hf", "Hf", "Hf", "Hf", "Hf", "Hf", "Hf", "Hf", "Hf", "Hf", "Hf", "Hf", "Hf", "Hf", "Hf", "Hf", "Hf", "Hf", "Hf"], "cartesian_positions_angstrom": [[-8.942, 11.198, -14.916], [0.633, 3.406, -14.735], [-5.894, 12.014, -14.632], [-2.482, 2.422, -14.65], [-7.117, 6.181, -14.556], [-1.196, 8.142, -14.549], [-4.207, 7.237, -14.519], [-0.513, 1.729, -13.312], [-9.866, 9.677, -13.11], [-3.363, 4.738, -13.086], [-0.501, 5.626, -13.038], [-6.375, 3.641, -12.987], [-10.931, 7.456, -12.686], [-7.803, 8.328, -12.581], [-5.038, 9.433, -12.563], [2.563, 6.386, -12.657], [-7.538, 11.342, -12.263], [-2.633, 7.437, -11.807], [-8.74, 5.523, -11.79], [-5.62, 6.316, -11.632], [0.35, 8.445, -11.499], [-4.652, 4.045, -11.029], [0.813, 5.609, -11.005], [-10.843, 6.319, -10.49], [-1.743, 4.262, -10.53], [-1.646, 1.436, -10.353], [-7.584, 7.073, -10.226], [-4.526, 7.942, -10.189], [-9.428, 11.001, -10.086], [-3.057, 10.247, -10.062], [-6.581, 9.855, -9.981], [-1.329, 7.98, -9.76], [2.137, 7.044, -8.023], [-2.04, 4.254, -7.956], [-6.364, 4.187, -7.784], [-10.499, 6.51, -7.812], [-6.355, 6.718, -7.746], [-6.312, 10.745, -7.658], [2.085, 4.427, -7.796], [-1.954, 6.731, -7.579], [-4.156, 3.468, -6.67], [0.141, 7.696, -6.564], [0.01, 3.426, -6.65], [0.064, 0.867, -6.668], [-4.169, 10.031, -6.504], [-4.191, 7.498, -6.653], [-8.523, 10.112, -6.546], [-8.48, 7.558, -6.661], [0.0, 6.781, -4.214], [0.0, 4.226, -4.214], [0.0, 0.003, -4.214], [-8.341, 11.004, -4.214], [-4.17, 6.781, -4.214], [-4.17, 4.226, -4.214], [-8.341, 6.781, -4.214], [-4.17, 11.004, -4.214], [-2.085, 3.392, -3.01], [2.085, 7.615, -3.01], [2.085, 3.392, -3.01], [-10.426, 7.615, -3.01], [-6.256, 3.392, -3.01], [-2.085, 7.615, -3.01], [-6.256, 10.169, -3.01], [-6.256, 7.615, -3.01], [2.085, 6.781, -0.602], [2.085, 4.226, -0.602], [-10.426, 6.781, -0.602], [-6.256, 11.004, -0.602], [-2.085, 6.781, -0.602], [-2.085, 4.226, -0.602], [-6.256, 6.781, -0.602], [-6.256, 4.226, -0.602], [0.0, 3.392, 0.602], [0.0, 0.837, 0.602], [-8.341, 10.169, 0.602], [-8.341, 7.615, 0.602], [-4.17, 3.392, 0.602], [0.0, 7.615, 0.602], [-4.17, 10.169, 0.602], [-4.17, 7.615, 0.602], [0.0, 0.003, 3.01], [-8.341, 11.004, 3.01], [-8.341, 6.781, 3.01], [-4.17, 11.004, 3.01], [0.0, 6.781, 3.01], [0.0, 4.226, 3.01], [-4.17, 6.781, 3.01], [-4.17, 4.226, 3.01], [2.085, 3.392, 4.214], [-10.426, 7.615, 4.214], [-6.256, 10.169, 4.214], [-6.256, 7.615, 4.214], [-2.085, 3.392, 4.214], [2.085, 7.615, 4.214], [-6.256, 3.392, 4.214], [-2.085, 7.615, 4.214], [-10.516, 6.746, 6.569], [-6.281, 10.97, 6.664], [-6.437, 6.684, 6.591], [-6.248, 4.158, 6.66], [2.162, 6.802, 6.595], [2.144, 4.231, 6.632], [-2.077, 6.67, 6.527], [-2.056, 4.14, 6.674], [-4.229, 7.588, 7.459], [0.074, 3.203, 7.652], [-0.026, 7.634, 7.708], [-8.456, 7.605, 7.862], [-8.336, 10.186, 7.984], [-4.186, 10.202, 7.951], [0.009, 0.741, 8.004], [-4.178, 3.521, 8.064], [0.318, 6.043, 9.486], [-9.364, 6.136, 9.729], [-3.881, 7.75, 9.882], [0.931, 3.683, 10.193], [-8.27, 11.511, 10.243], [-2.236, 2.831, 10.309], [0.236, 0.703, 10.675], [-3.879, 10.517, 10.683], [-3.756, 4.832, 10.836], [-6.194, 5.874, 10.858], [-1.138, 9.536, 10.889], [-1.485, 5.71, 11.638], [-9.1, 8.55, 11.684], [1.614, 6.594, 11.713], [-6.094, 9.472, 11.842], [2.561, 4.169, 12.121], [-0.579, 3.318, 12.243], [-6.899, 11.836, 12.304], [-3.43, 2.165, 12.456], [-8.224, 6.246, 12.508], [-2.329, 7.989, 12.479], [-5.202, 7.25, 12.671], [-5.884, 4.216, 13.072], [-10.727, 8.059, 13.519], [3.166, 7.122, 13.605], [0.055, 6.124, 13.667], [-3.058, 5.119, 13.684], [-4.471, 10.139, 13.716], [-7.663, 9.039, 13.721], [1.027, 3.711, 15.059], [-0.821, 8.673, 15.156], [-9.761, 5.725, 15.205], [-8.532, 11.487, 15.13], [-1.926, 2.736, 15.178], [-6.703, 6.512, 15.214], [-3.735, 7.633, 15.345], [0.397, 0.824, 16.323], [-3.177, 10.528, 16.416], [-9.14, 8.577, 16.3], [1.591, 6.635, 16.256], [-4.347, 4.723, 16.39], [-6.139, 9.54, 16.301], [-1.367, 5.676, 16.309], [-0.488, 3.251, 18.036], [-8.228, 6.169, 18.138], [2.503, 4.206, 18.083], [-3.472, 2.269, 18.03], [-5.255, 7.125, 18.128], [-7.022, 11.958, 18.092], [-2.253, 8.105, 18.08], [-10.64, 8.079, 19.076], [-5.837, 4.255, 19.152], [-7.585, 9.086, 19.068], [3.068, 7.102, 19.086], [-2.874, 5.19, 19.083], [-4.628, 10.05, 19.126], [0.09, 6.146, 19.1], [0.973, 3.757, 20.888], [-6.737, 6.635, 21.011], [-8.467, 11.503, 20.929], [-2.01, 2.752, 20.792], [-3.761, 7.575, 20.856], [-9.659, 5.652, 20.99], [-0.83, 8.578, 20.841]]}, "structure_relaxed_in_r2scan": {"lattice_angstrom": [[4.17, 6.778, 0.0], [-12.511, 6.778, 0.0], [-0.174, -2.612, 36.451]], "species": ["Hf", "Hf", "Hf", "Hf", "Hf", "Hf", "Hf", "S", "S", "Hf", "Hf", "Hf", "Hf", "Hf", "Hf", "Hf", "Hf", "Hf", "Hf", "Hf", "Hf", "S", "S", "S", "Cd", "S", "S", "S", "Cd", "Cd", "Cd", "S", "Cd", "S", "S", "Cd", "Cd", "S", "S", "Cd", "Cd", "S", "Cd", "S", "Cd", "S", "Cd", "S", "Cd", "S", "Cd", "S", "Cd", "S", "Cd", "S", "Cd", "S", "Cd", "S", "Cd", "S", "Cd", "S", "Cd", "S", "Cd", "S", "Cd", "S", "Cd", "S", "Cd", "S", "Cd", "S", "Cd", "S", "Cd", "S", "Cd", "S", "Cd", "S", "Cd", "S", "Cd", "S", "Cd", "S", "Cd", "S", "Cd", "S", "Cd", "S", "Cd", "S", "Cd", "S", "Cd", "S", "Cd", "S", "S", "Cd", "S", "S", "Cd", "Cd", "S", "Cd", "Cd", "Cd", "Cd", "S", "S", "S", "Cd", "Cd", "Hf", "S", "S", "S", "S", "S", "S", "Hf", "Hf", "Hf", "Hf", "Hf", "Hf", "Hf", "Hf", "Hf", "Hf", "Hf", "Hf", "Hf", "Hf", "Hf", "Hf", "Hf", "Hf", "Hf", "Hf", "Hf", "Hf", "Hf", "Hf", "Hf", "Hf", "Hf", "Hf", "Hf", "Hf", "Hf", "Hf", "Hf", "Hf", "Hf", "Hf", "Hf", "Hf", "Hf", "Hf", "Hf", "Hf", "Hf", "Hf", "Hf", "Hf", "Hf", "Hf", "Hf"], "cartesian_positions_angstrom": [[-8.954, 11.376, -14.889], [0.58, 3.652, -14.226], [-5.935, 12.159, -14.644], [-2.551, 2.538, -14.571], [-7.108, 6.303, -14.511], [-1.237, 8.326, -14.705], [-4.194, 7.366, -14.488], [-0.624, 1.729, -13.223], [-9.725, 9.644, -13.314], [-3.262, 4.908, -13.027], [-0.42, 6.132, -12.837], [-6.264, 3.74, -12.983], [-10.943, 7.605, -12.633], [-7.798, 8.429, -12.465], [-4.992, 9.591, -12.613], [2.514, 6.34, -12.482], [-7.475, 11.413, -12.264], [-2.675, 7.696, -11.795], [-8.769, 5.732, -11.86], [-5.613, 6.481, -11.618], [0.57, 8.786, -11.557], [-4.702, 4.224, -10.977], [0.852, 4.46, -11.561], [-10.903, 6.387, -10.475], [-1.647, 4.276, -10.565], [-1.694, 1.019, -10.295], [-7.579, 7.146, -10.148], [-4.35, 7.93, -9.99], [-9.356, 10.772, -10.125], [-3.206, 10.449, -10.155], [-6.381, 9.963, -9.989], [-0.886, 7.337, -10.147], [2.064, 6.858, -7.94], [-2.057, 4.257, -7.969], [-6.368, 4.133, -7.833], [-10.536, 6.556, -7.846], [-6.362, 6.68, -7.754], [-6.315, 10.791, -7.614], [2.065, 4.28, -7.842], [-2.018, 6.788, -7.758], [-4.145, 3.462, -6.688], [0.053, 7.683, -6.592], [-0.036, 3.398, -6.659], [-0.006, 0.839, -6.65], [-4.169, 10.031, -6.519], [-4.206, 7.489, -6.635], [-8.508, 10.087, -6.547], [-8.49, 7.538, -6.644], [0.0, 6.781, -4.214], [0.0, 4.226, -4.214], [0.0, 0.003, -4.214], [-8.341, 11.004, -4.214], [-4.17, 6.781, -4.214], [-4.17, 4.226, -4.214], [-8.341, 6.781, -4.214], [-4.17, 11.004, -4.214], [-2.085, 3.392, -3.01], [2.085, 7.615, -3.01], [2.085, 3.392, -3.01], [-10.426, 7.615, -3.01], [-6.256, 3.392, -3.01], [-2.085, 7.615, -3.01], [-6.256, 10.169, -3.01], [-6.256, 7.615, -3.01], [2.085, 6.781, -0.602], [2.085, 4.226, -0.602], [-10.426, 6.781, -0.602], [-6.256, 11.004, -0.602], [-2.085, 6.781, -0.602], [-2.085, 4.226, -0.602], [-6.256, 6.781, -0.602], [-6.256, 4.226, -0.602], [0.0, 3.392, 0.602], [0.0, 0.837, 0.602], [-8.341, 10.169, 0.602], [-8.341, 7.615, 0.602], [-4.17, 3.392, 0.602], [0.0, 7.615, 0.602], [-4.17, 10.169, 0.602], [-4.17, 7.615, 0.602], [0.0, 0.003, 3.01], [-8.341, 11.004, 3.01], [-8.341, 6.781, 3.01], [-4.17, 11.004, 3.01], [0.0, 6.781, 3.01], [0.0, 4.226, 3.01], [-4.17, 6.781, 3.01], [-4.17, 4.226, 3.01], [2.085, 3.392, 4.214], [-10.426, 7.615, 4.214], [-6.256, 10.169, 4.214], [-6.256, 7.615, 4.214], [-2.085, 3.392, 4.214], [2.085, 7.615, 4.214], [-6.256, 3.392, 4.214], [-2.085, 7.615, 4.214], [-10.518, 6.756, 6.589], [-6.287, 10.98, 6.656], [-6.44, 6.68, 6.606], [-6.282, 4.161, 6.627], [2.125, 6.821, 6.611], [2.132, 4.243, 6.627], [-2.037, 6.668, 6.55], [-2.054, 4.139, 6.656], [-4.221, 7.604, 7.4], [0.059, 3.186, 7.648], [-0.023, 7.642, 7.773], [-8.462, 7.621, 7.862], [-8.341, 10.2, 7.994], [-4.186, 10.191, 7.974], [-0.01, 0.728, 8.013], [-4.221, 3.617, 8.099], [0.48, 6.011, 9.492], [-9.342, 6.119, 9.751], [-3.921, 7.743, 9.851], [0.947, 3.654, 10.193], [-8.274, 11.513, 10.246], [-2.229, 2.841, 10.335], [0.259, 0.684, 10.74], [-3.906, 10.488, 10.725], [-3.709, 4.852, 10.843], [-6.225, 5.837, 10.902], [-1.137, 9.572, 10.927], [-1.464, 5.74, 11.665], [-9.138, 8.547, 11.726], [1.652, 6.604, 11.752], [-6.138, 9.411, 11.844], [2.563, 4.175, 12.189], [-0.582, 3.359, 12.264], [-6.872, 11.795, 12.311], [-3.438, 2.172, 12.45], [-8.255, 6.218, 12.547], [-2.336, 7.992, 12.451], [-5.168, 7.205, 12.685], [-5.893, 4.202, 13.145], [-10.729, 8.022, 13.587], [3.143, 7.169, 13.682], [0.08, 6.124, 13.712], [-3.059, 5.151, 13.692], [-4.537, 10.093, 13.739], [-7.68, 9.019, 13.747], [1.042, 3.683, 15.037], [-0.772, 8.651, 15.198], [-9.75, 5.703, 15.236], [-8.532, 11.489, 15.07], [-1.924, 2.767, 15.247], [-6.706, 6.551, 15.288], [-3.7, 7.658, 15.353], [0.397, 0.825, 16.348], [-3.171, 10.541, 16.388], [-9.148, 8.583, 16.344], [1.616, 6.624, 16.332], [-4.338, 4.735, 16.375], [-6.145, 9.535, 16.33], [-1.336, 5.688, 16.349], [-0.441, 3.273, 18.042], [-8.237, 6.173, 18.113], [2.534, 4.204, 18.111], [-3.424, 2.278, 18.021], [-5.249, 7.135, 18.106], [-7.028, 11.952, 18.082], [-2.228, 8.11, 18.079], [-10.676, 8.083, 19.11], [-5.824, 4.269, 19.079], [-7.589, 9.096, 19.049], [3.09, 7.155, 19.144], [-2.878, 5.204, 19.051], [-4.607, 10.054, 19.073], [0.11, 6.184, 19.077], [0.98, 3.75, 20.867], [-6.707, 6.609, 20.906], [-8.439, 11.536, 20.926], [-1.978, 2.804, 20.826], [-3.76, 7.594, 20.821], [-9.671, 5.619, 20.936], [-0.767, 8.61, 20.779]]}}, {"contact_face": "(10-10)", "contact_strains_percent": [2.0, -1.9], "area_angstrom2": 113.1, "formula": "Cd48Hf69S58", "electron_barrier_eV": -0.05, "hole_barrier_eV": 2.21, "interface_energy_J_per_m2": -0.83, "rough_electron_barriers_at_the_semiconductors_upper_and_lower_faces_from_the_field_in_its_middle_eV": [0.45, -0.55], "depth_of_the_deepest_atom_whose_bonding_differs_from_the_bulks_angstrom": 4.1, "k_mesh": [4, 4, 1], "largest_force_eV_per_angstrom": 0.053, "relaxation_settled": true, "thickest_mixed_layer_angstrom": 1.8, "contact_atoms": 69, "contact_atoms_over_3.6_angstrom_from_the_semiconductors": 39, "structure_from_the_learned_potential": {"lattice_angstrom": [[8.341, 6.778, 0.0], [-8.341, 6.778, 0.0], [0.056, -4.942, 37.135]], "species": ["Hf", "Hf", "Hf", "Hf", "Hf", "Hf", "Hf", "Hf", "Hf", "Hf", "Hf", "Hf", "Hf", "Hf", "S", "S", "Hf", "Hf", "Hf", "Hf", "Hf", "S", "S", "S", "S", "S", "Hf", "Cd", "S", "S", "Cd", "Cd", "S", "S", "Cd", "S", "S", "Cd", "Cd", "Cd", "Cd", "S", "Cd", "S", "Cd", "S", "Cd", "S", "Cd", "S", "Cd", "S", "Cd", "S", "Cd", "S", "Cd", "S", "Cd", "S", "Cd", "S", "Cd", "S", "Cd", "S", "Cd", "S", "Cd", "S", "Cd", "S", "Cd", "S", "Cd", "S", "Cd", "S", "Cd", "S", "Cd", "S", "Cd", "S", "Cd", "S", "Cd", "S", "Cd", "S", "Cd", "S", "Cd", "S", "Cd", "S", "Cd", "S", "Cd", "S", "Cd", "S", "Cd", "S", "Cd", "S", "S", "S", "Cd", "S", "Cd", "Cd", "Cd", "Cd", "Cd", "S", "S", "Cd", "S", "S", "Cd", "S", "S", "S", "S", "S", "Hf", "Hf", "Hf", "Hf", "Hf", "Hf", "Hf", "Hf", "Hf", "Hf", "Hf", "Hf", "Hf", "Hf", "Hf", "Hf", "Hf", "Hf", "Hf", "Hf", "Hf", "Hf", "Hf", "Hf", "Hf", "Hf", "Hf", "Hf", "Hf", "Hf", "Hf", "Hf", "Hf", "Hf", "Hf", "Hf", "Hf", "Hf", "Hf", "Hf", "Hf", "Hf", "Hf", "Hf", "Hf", "Hf", "Hf", "Hf", "Hf"], "cartesian_positions_angstrom": [[1.36, 9.428, -15.44], [0.251, 6.602, -15.406], [-5.835, 5.523, -14.748], [-4.497, 8.555, -15.129], [-0.931, 3.8, -15.086], [5.052, 4.824, -15.081], [6.232, 7.661, -14.917], [1.479, 2.905, -13.487], [-1.916, 7.799, -13.514], [-0.751, 10.83, -13.505], [2.591, 5.747, -13.479], [-7.984, 6.939, -13.327], [-3.278, 4.837, -13.414], [3.74, 8.693, -13.377], [1.663, 10.173, -13.101], [0.532, 7.23, -12.925], [-3.865, 10.157, -12.574], [-1.599, 2.422, -12.264], [-4.885, 7.39, -12.326], [-0.428, 5.107, -12.256], [5.692, 6.324, -12.059], [-1.632, 9.411, -11.656], [-2.519, 6.365, -11.532], [3.391, 7.026, -11.491], [-0.227, 12.233, -11.369], [-3.954, 3.426, -11.387], [2.228, 11.591, -11.136], [2.009, 3.752, -10.737], [6.453, 7.884, -10.135], [-5.574, 6.949, -10.047], [-3.157, 11.01, -9.895], [-1.241, 3.846, -9.751], [2.028, 10.808, -8.268], [2.09, 4.096, -8.036], [6.28, 6.895, -7.826], [-2.096, 4.155, -7.471], [-2.102, 11.126, -7.635], [-6.264, 6.5, -7.647], [-2.093, 6.596, -7.212], [2.125, 6.491, -7.45], [0.158, 3.316, -6.543], [0.071, 0.79, -6.628], [-4.432, 3.413, -6.646], [4.155, 7.641, -6.638], [4.13, 3.422, -6.59], [-4.23, 7.638, -6.606], [0.091, 10.274, -6.672], [0.064, 7.67, -6.668], [4.17, 6.781, -4.214], [4.17, 4.226, -4.214], [0.0, 6.781, -4.214], [0.0, 4.226, -4.214], [0.0, 0.003, -4.214], [0.0, 11.004, -4.214], [-4.17, 6.781, -4.214], [-4.17, 4.226, -4.214], [2.085, 3.392, -3.01], [-6.256, 7.615, -3.01], [-2.085, 3.392, -3.01], [6.256, 7.615, -3.01], [-2.085, 10.169, -3.01], [-2.085, 7.615, -3.01], [2.085, 10.169, -3.01], [2.085, 7.615, -3.01], [6.256, 6.781, -0.602], [-2.085, 11.004, -0.602], [2.085, 6.781, -0.602], [2.085, 4.226, -0.602], [-6.256, 6.781, -0.602], [2.085, 11.004, -0.602], [-2.085, 6.781, -0.602], [-2.085, 4.226, -0.602], [4.17, 3.392, 0.602], [-4.17, 7.615, 0.602], [0.0, 3.392, 0.602], [0.0, 0.837, 0.602], [0.0, 10.169, 0.602], [0.0, 7.615, 0.602], [-4.17, 3.392, 0.602], [4.17, 7.615, 0.602], [0.0, 0.003, 3.01], [0.0, 11.004, 3.01], [4.17, 6.781, 3.01], [4.17, 4.226, 3.01], [-4.17, 6.781, 3.01], [-4.17, 4.226, 3.01], [0.0, 6.781, 3.01], [0.0, 4.226, 3.01], [-2.085, 10.169, 4.214], [-2.085, 7.615, 4.214], [2.085, 3.392, 4.214], [-6.256, 7.615, 4.214], [2.085, 10.169, 4.214], [2.085, 7.615, 4.214], [-2.085, 3.392, 4.214], [6.256, 7.615, 4.214], [-6.298, 6.841, 6.657], [2.124, 11.036, 6.608], [6.27, 6.737, 6.613], [-2.012, 10.943, 6.731], [-2.167, 6.709, 6.525], [-2.143, 4.166, 6.628], [2.068, 6.6, 6.506], [2.127, 4.084, 6.712], [-0.055, 3.358, 7.714], [-0.028, 7.539, 7.576], [-4.126, 7.664, 7.789], [4.079, 7.471, 7.696], [0.134, 10.114, 7.852], [-0.047, 0.859, 7.934], [4.137, 9.993, 7.959], [4.225, 3.443, 8.146], [-4.09, 5.655, 9.284], [4.361, 5.805, 9.709], [-0.254, 7.019, 9.954], [1.036, 9.808, 10.373], [-6.373, 6.13, 10.423], [0.034, 1.172, 10.501], [5.599, 8.103, 10.532], [2.546, 2.69, 10.704], [3.77, 10.153, 10.86], [-0.6, 3.984, 10.696], [-2.025, 9.48, 11.777], [-3.26, 6.492, 11.77], [2.644, 7.334, 11.888], [-0.908, 12.514, 11.904], [1.378, 11.388, 12.348], [4.079, 3.716, 12.302], [-5.564, 7.483, 12.311], [0.289, 8.478, 12.436], [5.076, 6.614, 12.581], [-2.057, 2.684, 12.485], [-0.942, 5.674, 12.502], [0.955, 3.229, 12.774], [-3.835, 4.926, 13.67], [-0.146, 0.547, 13.71], [1.982, 5.841, 13.758], [-2.751, 8.045, 13.739], [3.253, 8.97, 13.737], [-1.461, 10.957, 13.767], [-5.288, 9.109, 15.026], [-6.165, 6.052, 15.173], [-1.208, 4.061, 15.096], [0.911, 9.962, 15.236], [4.482, 5.09, 15.28], [5.678, 8.039, 15.282], [-0.341, 7.099, 15.28], [0.31, 1.683, 16.419], [1.526, 4.677, 16.452], [-3.255, 6.538, 16.333], [2.694, 7.516, 16.349], [-2.095, 9.464, 16.414], [-4.44, 3.65, 16.414], [-0.854, 12.387, 16.35], [-2.052, 2.698, 18.157], [-0.874, 5.6, 18.146], [-5.624, 7.527, 18.094], [0.324, 8.517, 18.132], [3.866, 3.654, 18.146], [1.519, 11.398, 18.139], [5.077, 6.556, 18.14], [0.902, 3.137, 19.072], [2.131, 6.126, 19.198], [-2.65, 8.028, 19.173], [3.296, 8.97, 19.174], [-1.491, 10.896, 19.187], [-3.855, 5.124, 19.151], [-0.31, 0.211, 19.13], [-1.514, 4.206, 20.944], [-0.254, 7.12, 20.94], [-5.009, 8.997, 20.949], [0.936, 9.946, 20.935], [4.51, 5.116, 21.016], [-6.195, 6.085, 20.918], [5.63, 8.007, 20.978]]}, "structure_relaxed_in_r2scan": {"lattice_angstrom": [[8.341, 6.778, 0.0], [-8.341, 6.778, 0.0], [-0.051, -5.038, 37.171]], "species": ["Hf", "Hf", "Hf", "Hf", "Hf", "Hf", "Hf", "Hf", "Hf", "Hf", "Hf", "Hf", "Hf", "Hf", "S", "S", "Hf", "Hf", "Hf", "Hf", "Hf", "S", "S", "S", "S", "S", "Hf", "Cd", "S", "S", "Cd", "Cd", "S", "S", "Cd", "S", "S", "Cd", "Cd", "Cd", "Cd", "S", "Cd", "S", "Cd", "S", "Cd", "S", "Cd", "S", "Cd", "S", "Cd", "S", "Cd", "S", "Cd", "S", "Cd", "S", "Cd", "S", "Cd", "S", "Cd", "S", "Cd", "S", "Cd", "S", "Cd", "S", "Cd", "S", "Cd", "S", "Cd", "S", "Cd", "S", "Cd", "S", "Cd", "S", "Cd", "S", "Cd", "S", "Cd", "S", "Cd", "S", "Cd", "S", "Cd", "S", "Cd", "S", "Cd", "S", "Cd", "S", "Cd", "S", "Cd", "S", "S", "S", "Cd", "S", "Cd", "Cd", "Cd", "Cd", "Cd", "S", "S", "Cd", "S", "S", "Cd", "S", "S", "S", "S", "S", "Hf", "Hf", "Hf", "Hf", "Hf", "Hf", "Hf", "Hf", "Hf", "Hf", "Hf", "Hf", "Hf", "Hf", "Hf", "Hf", "Hf", "Hf", "Hf", "Hf", "Hf", "Hf", "Hf", "Hf", "Hf", "Hf", "Hf", "Hf", "Hf", "Hf", "Hf", "Hf", "Hf", "Hf", "Hf", "Hf", "Hf", "Hf", "Hf", "Hf", "Hf", "Hf", "Hf", "Hf", "Hf", "Hf", "Hf", "Hf", "Hf"], "cartesian_positions_angstrom": [[1.476, 9.531, -15.5], [0.347, 6.723, -15.393], [-5.758, 5.58, -14.736], [-4.435, 8.604, -15.209], [-0.871, 3.873, -15.162], [5.166, 4.886, -15.171], [6.297, 7.769, -14.98], [1.553, 2.975, -13.694], [-1.873, 7.855, -13.583], [-0.678, 10.859, -13.564], [2.68, 5.817, -13.588], [-7.928, 7.027, -13.524], [-3.201, 4.881, -13.517], [3.822, 8.737, -13.463], [1.713, 10.158, -13.136], [0.578, 7.197, -12.869], [-3.811, 10.209, -12.639], [-1.562, 2.434, -12.265], [-4.85, 7.495, -12.39], [-0.351, 5.076, -12.287], [5.769, 6.342, -12.168], [-1.553, 9.462, -11.704], [-2.462, 6.399, -11.626], [3.465, 7.046, -11.571], [-0.154, 12.38, -11.506], [-3.881, 3.469, -11.495], [2.287, 11.671, -11.318], [1.945, 3.36, -10.871], [6.456, 7.91, -10.124], [-5.428, 6.944, -10.068], [-3.219, 11.012, -9.94], [-1.223, 3.853, -9.758], [2.018, 10.827, -8.194], [2.061, 4.08, -8.069], [6.263, 6.863, -7.857], [-2.109, 4.193, -7.466], [-2.129, 11.097, -7.658], [-6.305, 6.54, -7.742], [-2.137, 6.648, -7.304], [2.099, 6.483, -7.514], [0.139, 3.326, -6.562], [0.042, 0.798, -6.621], [-4.422, 3.395, -6.664], [4.126, 7.614, -6.637], [4.089, 3.43, -6.61], [-4.264, 7.647, -6.59], [0.069, 10.261, -6.688], [0.039, 7.65, -6.665], [4.17, 6.781, -4.214], [4.17, 4.226, -4.214], [0.0, 6.781, -4.214], [0.0, 4.226, -4.214], [0.0, 0.003, -4.214], [0.0, 11.004, -4.214], [-4.17, 6.781, -4.214], [-4.17, 4.226, -4.214], [2.085, 3.392, -3.01], [-6.256, 7.615, -3.01], [-2.085, 3.392, -3.01], [6.256, 7.615, -3.01], [-2.085, 10.169, -3.01], [-2.085, 7.615, -3.01], [2.085, 10.169, -3.01], [2.085, 7.615, -3.01], [6.256, 6.781, -0.602], [-2.085, 11.004, -0.602], [2.085, 6.781, -0.602], [2.085, 4.226, -0.602], [-6.256, 6.781, -0.602], [2.085, 11.004, -0.602], [-2.085, 6.781, -0.602], [-2.085, 4.226, -0.602], [4.17, 3.392, 0.602], [-4.17, 7.615, 0.602], [0.0, 3.392, 0.602], [0.0, 0.837, 0.602], [0.0, 10.169, 0.602], [0.0, 7.615, 0.602], [-4.17, 3.392, 0.602], [4.17, 7.615, 0.602], [0.0, 0.003, 3.01], [0.0, 11.004, 3.01], [4.17, 6.781, 3.01], [4.17, 4.226, 3.01], [-4.17, 6.781, 3.01], [-4.17, 4.226, 3.01], [0.0, 6.781, 3.01], [0.0, 4.226, 3.01], [-2.085, 10.169, 4.214], [-2.085, 7.615, 4.214], [2.085, 3.392, 4.214], [-6.256, 7.615, 4.214], [2.085, 10.169, 4.214], [2.085, 7.615, 4.214], [-2.085, 3.392, 4.214], [6.256, 7.615, 4.214], [-6.295, 6.856, 6.692], [2.128, 11.055, 6.594], [6.285, 6.759, 6.631], [-2.009, 10.962, 6.726], [-2.155, 6.713, 6.54], [-2.118, 4.181, 6.608], [2.062, 6.61, 6.516], [2.111, 4.099, 6.712], [-0.062, 3.432, 7.86], [-0.022, 7.568, 7.561], [-4.113, 7.665, 7.784], [4.084, 7.5, 7.651], [0.148, 10.14, 7.888], [-0.044, 0.906, 7.89], [4.166, 10.03, 7.963], [4.225, 3.428, 8.111], [-4.082, 5.652, 9.335], [4.351, 5.842, 9.672], [-0.228, 7.025, 9.96], [1.008, 9.821, 10.372], [-6.386, 6.137, 10.386], [0.005, 1.129, 10.514], [5.628, 8.123, 10.49], [2.483, 2.746, 10.644], [3.731, 10.106, 10.892], [-0.556, 3.996, 10.653], [-2.015, 9.45, 11.808], [-3.28, 6.454, 11.825], [2.624, 7.324, 11.902], [-0.928, 12.489, 11.911], [1.368, 11.422, 12.379], [4.109, 3.635, 12.264], [-5.569, 7.506, 12.294], [0.278, 8.466, 12.454], [5.078, 6.606, 12.54], [-2.034, 2.661, 12.505], [-0.954, 5.668, 12.484], [0.975, 3.235, 12.706], [-3.862, 4.937, 13.753], [-0.189, 0.537, 13.716], [1.948, 5.843, 13.784], [-2.758, 8.016, 13.796], [3.249, 8.941, 13.746], [-1.478, 10.953, 13.799], [-5.345, 9.109, 14.962], [-6.198, 6.086, 15.168], [-1.184, 4.033, 15.05], [0.901, 9.951, 15.212], [4.438, 5.068, 15.212], [5.659, 8.014, 15.253], [-0.348, 7.064, 15.266], [0.284, 1.662, 16.419], [1.505, 4.679, 16.453], [-3.265, 6.51, 16.382], [2.686, 7.498, 16.352], [-2.108, 9.454, 16.422], [-4.46, 3.643, 16.401], [-0.874, 12.366, 16.366], [-2.076, 2.696, 18.135], [-0.9, 5.583, 18.147], [-5.635, 7.525, 18.094], [0.308, 8.505, 18.101], [3.854, 3.641, 18.145], [1.503, 11.405, 18.105], [5.074, 6.538, 18.109], [0.882, 3.135, 19.061], [2.096, 6.097, 19.14], [-2.657, 8.021, 19.174], [3.275, 8.93, 19.136], [-1.502, 10.905, 19.173], [-3.885, 5.099, 19.158], [-0.304, 0.236, 19.118], [-1.53, 4.191, 20.916], [-0.248, 7.133, 20.942], [-5.028, 8.956, 20.913], [0.943, 9.94, 20.858], [4.496, 5.11, 20.942], [-6.205, 6.082, 20.887], [5.66, 7.993, 20.911]]}}], "notes_on_the_results": {"notes": ["in cells 1, 2, 3 and 4 the two interfaces together are rich in the semiconductor's anions, as the search could choose among a face's endings and add atoms; a real contact with fewer to draw on could have another barrier", "at electron barriers under 0.18 eV the Fermi level is inside r²SCAN's own conduction band, whose electrons may hold the barrier up", "in 3 of its 4 cells the two crystals have mixed, so the interface isn't abrupt: the barrier there is that of the mixed layer found, and not of the contact's own crystal and face, and the interface energy includes the heat of that reaction, as far as this thin cell and short search let it go", "the search could add or remove atoms at the chemical potentials given, as if from a reservoir, and the interface energy includes what that gained; had the two crystals been their only source, with pure elements left over, the same cells would give −0.52 J/m², or less if those elements reacted in turn", "the calculated gap is 0.2 to 0.4 eV narrower than the measured one"]}, "run_times": ["structure search with the learned potential PET-MAD, 5 runs (173 to 196 atoms): 1,019 to 1,197 s each on 16 vCPUs (AMD EPYC).", "r²SCAN relaxation in our DFT code (189 atoms): 743 s on 60 vCPUs (Intel Xeon).", "r²SCAN single point in our DFT code (189 atoms): 1,359 s on 60 vCPUs (Intel Xeon).", "r²SCAN relaxation in our DFT code, 3 runs (173 to 176 atoms): 764 to 1,157 s each on 16 vCPUs (AMD EPYC).", "r²SCAN single point in our DFT code, 3 runs (173 to 176 atoms): 394 to 436 s each on 60 vCPUs (AMD EPYC, Intel Xeon)."]}